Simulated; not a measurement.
{"formula": "RbCoUS3", "space_group": "Cmcm", "property": "Bader charges", "method": {"name": "r²SCAN, with Bader's analysis of the density", "program": "our DFT code", "known_error": "In our tests on over 100 crystals, our DFT code's and VASP's mean charges of an element differed by 0.01 e in the median, and by about 0.3 e at most, in perchlorates, where our DFT code's match a calculation with all the electrons."}, "notes": ["A Bader charge is not an oxidation state: in a salt it's usually smaller, and in an alloy it also counts how the atoms share the space.", "Our own script averages the atoms' charges, and gives any maximum of the density on a bond between two like atoms of a non-metal or metalloid to those atoms.", "Electrons between the atoms, as in an electride, count as an atom's unless the density has a maximum there.", "The remaining notes are on the crystal's structure and ground state.", "A partly filled 5f shell has several states in r²SCAN, and a calculation can end in one that is up to 0.1 eV per atom above the lowest, with another gap and another ranking of the magnetic orders.", "The ground state's moments on uranium are the spins alone, without the orbital moments that spin–orbit coupling brings. The real moments on uranium, and their order, may be quite different, or they may vanish.", "r²SCAN puts the filled 5f levels of uranium too high and the empty ones too low, which can close a gap, and then makes its magnetic order unreliable.", "Without a U, r²SCAN can turn an insulating sulfide or selenide with moments into a metal, as r²SCAN did GaV₄S₈ in our tests, though most such metals had no gap in HSE06 either.", "r²SCAN can give a metal moments that are too large, or that the real one lacks, and can choose the wrong order."], "values": {"mean_charges_e": {"Rb": 0.84, "Co": 0.63, "U": 2.01, "S": -1.16}, "mean_basin_volumes_Å3": {"Rb": 27.8, "Co": 13.4, "U": 19.4, "S": 30.0}}, "structure": {"cell": {"a": 3.944, "b": 14.72, "c": 10.37}, "sites": [["Rb", "4c", 0, 0.2642, 0.25], ["Co", "4c", 0, 0.5408, 0.25], ["U", "4a", 0, 0, 0], ["S", "4c", 0, 0.9472, 0.25], ["S", "8f", 0, 0.3796, 0.5624]], "relaxed_in": "r²SCAN", "starting_structure": "a calculated one from the Alexandria database"}, "ground_state": {"method": "r²SCAN", "program": "our DFT code", "energy_above_hull_meV_per_atom": null, "magnetic_order": "ferrimagnetic", "kind_of_order_is_decided_in_this_method": false}, "notes_on_the_results": {"notes": ["The remaining notes are on the crystal's structure and ground state.", "The d and f electrons can settle in several states here, and a plain start needn't reach the lowest. So after a first relaxation and search of the magnetic orders, our DFT code searched for it, on coarse settings and with no symmetry imposed. The r²SCAN structure and order were then found again, starting from that search's orbitals. A lower state may still exist, as in a larger cell. The crystal isn't compared with competing phases, since their orbitals weren't searched in that way. The ground state wasn't run with spin–orbit coupling, since such a run can't be started from chosen orbitals here."]}, "run_times": {"this_property": ["Our DFT code, r²SCAN single point with Bader charges (12 atoms, 320 k-points, spin-polarised): 2.8 min on 4 vCPUs (Intel Xeon)."]}}